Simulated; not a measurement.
{"formula": "BaAu2Sn2", "space_group": "P4/nmm", "property": "Bader charges", "method": {"name": "r²SCAN, with Bader's analysis of the density", "program": "our DFT code", "known_error": "In our tests on over 100 crystals, our DFT code's and VASP's mean charges of an element differed by 0.01 e in the median, and by about 0.3 e at most, in perchlorates, where our DFT code's match a calculation with all the electrons."}, "notes": ["Sites are numbered by element in the order of the structure's list, and are given only where an element's atoms differ by 0.05 e or more.", "A Bader charge is not an oxidation state: in a salt it's usually smaller, and in an alloy it also counts how the atoms share the space.", "Our own script averages the atoms' charges, and gives any maximum of the density on a bond between two like atoms of a non-metal or metalloid to those atoms.", "Electrons between the atoms, as in an electride, count as an atom's unless the density has a maximum there.", "The values leave out spin–orbit coupling."], "caution": "The crystal's structure or ground state is in some doubt; see the notes after the results.", "values": {"mean_charges_e": {"Ba": 1.32, "Au": -0.97, "Sn": 0.31}, "charges_of_unlike_sites_e": {"Au1": -0.85, "Au2": -1.09}, "mean_basin_volumes_Å3": {"Ba": 27.1, "Au": 27.9, "Sn": 24.4}}, "structure": {"origin_choice": 2, "cell": {"a": 4.844, "c": 11.214}, "sites": [["Ba", "2c", 0.25, 0.25, 0.2421], ["Au", "2a", 0.75, 0.25, 0], ["Au", "2c", 0.25, 0.25, 0.6303], ["Sn", "2b", 0.75, 0.25, 0.5], ["Sn", "2c", 0.25, 0.25, 0.876]], "relaxed_in": "r²SCAN", "starting_structure": "a measured one from the Crystallography Open Database"}, "ground_state": {"method": "r²SCAN", "program": "our DFT code", "energy_above_hull_meV_per_atom": 0, "magnetic_order": "none"}, "notes_on_the_results": {"notes": ["The remaining notes are on the crystal's structure and ground state.", "Learned potentials relaxed some other structures of this formula and put them higher, and DFT didn't calculate them, so one may still be lower."]}, "run_times": {"this_property": ["Our DFT code, r²SCAN single point with Bader charges (10 atoms, 300 k-points): 16 s on 4 vCPUs (AMD EPYC)."]}}